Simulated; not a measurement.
{"formula": "La2Au5Al3", "space_group": "Ibam", "property": "Mössbauer parameters", "of": {"nucleus": "197Au"}, "method": {"name": "r²SCAN", "program": "dft", "known_error": "Those of linear gold(I) were 11 to 38% too small, and those of square-planar gold(III) up to 1.9 mm/s off, most of all where the measured one is near zero."}, "notes": ["Spin–orbit coupling is left out, which can move the gradients at and beside Au. In our tests it moved some heavy elements' by next to nothing, and Bi's in Bi₂Se₃ by over half.", "The line was fitted to shifts from −1.47 to +2.45 mm/s, so one outside that range may be further off."], "caution": "Some of these results are doubtful; see the notes after them.", "structure": {"cell": {"a": 10.684, "b": 12.429, "c": 6.383}, "sites": [["La", "8j", 0.2362, 0.1314, 0], ["Au", "4a", 0, 0, 0.25], ["Au", "8g", 0, 0.2605, 0.25], ["Au", "8j", 0.1533, 0.3967, 0], ["Al", "4b", 0.5, 0, 0.25], ["Al", "8j", 0.1138, 0.8703, 0]], "relaxed_in": "r²SCAN", "starting_structure": "a calculated one from the Alexandria database"}, "values": {"sites": {"Au1": {"isomer_shift_mm_per_s": null, "quadrupole_splitting_mm_per_s": null}, "Au2": {"isomer_shift_mm_per_s": null, "quadrupole_splitting_mm_per_s": 0.6, "Vzz_1e21_V_per_m2": 5.63, "asymmetry": 0.05, "Vzz_axis": "at 74° to its shortest bond (to Al)"}, "Au3": {"isomer_shift_mm_per_s": null, "quadrupole_splitting_mm_per_s": 1.43, "Vzz_1e21_V_per_m2": 12.4, "asymmetry": 0.74, "Vzz_axis": "at 71° to its shortest bond (to Al)"}}}, "ground_state": {"method": "r²SCAN", "program": "dft", "energy_above_hull_meV_per_atom": 43, "magnetic_order": "none"}, "notes_on_the_results": {"notes": ["The parameters are for atoms at rest. Velocities are for the γ ray of 77.3 keV. The splitting has the sign of eQVzz, for the ground level's tabulated quadrupole moment Q of +547 mb (Stone, IAEA, INDC(NDS)-0833, 2021). A site's number counts its element's sites in the structure's order.", "At Au1 the isomer shift comes out as +4.98 mm/s.", "At Au1 the quadrupole splitting comes out as 0.46 mm/s in size. That isn't given as a value, since a coarser mesh of k-points changes it by 0.15 mm/s.", "At Au2 the isomer shift comes out as +3.76 mm/s.", "At Au2, a coarser mesh of k-points changes the quadrupole splitting by 0.04 mm/s.", "At Au3 the isomer shift comes out as +5.12 mm/s.", "By Löwdin's projections in the DFT code, Au2's d orbitals hold 9.63 electrons, and dxy + dx²−y² − (dxz + dyz)/2 − dz² is −0.04, with z along the axis of Vzz; Au3's d orbitals hold 9.59 electrons, and dxy + dx²−y² − (dxz + dyz)/2 − dz² is −0.03, with z along the axis of Vzz. These counts move charge from anions to cations, so they compare only between sites with like neighbours, and to about 0.03 electron. A positive imbalance makes Vzz more positive, but uneven p orbitals, which aren't counted, often outweigh it.", "The isomer shift is against a source in Pt, from the density at the nucleus by a straight line that is fitted to the measured shifts of 12 sites. It misses those by nearly a fifth of their range, so the shift isn't given as a value."]}, "run_times": {"this_property": ["r²SCAN single point with electric field gradients (20 atoms, 500 k-points): 2.1 min on 4 vCPUs (Intel Xeon).", "r²SCAN single point with electric field gradients on a coarser k-mesh as a check (20 atoms, 256 k-points): 3.7 min on 4 vCPUs (Intel Xeon).", "r²SCAN single point (20 atoms, 256 k-points): 28 s on 16 vCPUs (AMD EPYC).", "Together these used 31 vCPU-minutes."]}}